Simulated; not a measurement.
{"formula": "Ti2PdPt", "space_group": "P4/mmm", "property": "magnetic moments under pressure", "method": {"name": "r²SCAN, from cells of slightly less and more volume with the shape and atoms relaxed, at 0 K", "program": "dft", "known_error": "In our tests of r²SCAN on three strongly magnetic metals, the net moment's fall with pressure was within 12% of the measured one in two of them, but three times too small in YFe₂, and in 29 crystals whose d ln m/d ln V was 1 or more, another meta-GGA found no magnetic order in half, and typically differed by a factor of two in the rest."}, "notes": ["The values leave out spin–orbit coupling.", "The remaining notes are on the crystal's structure and ground state.", "r²SCAN can give a metal moments that are too large, or that the real one lacks, and can choose the wrong order."], "values": {"log_moment_slope_with_log_volume": 0.88, "hydrostatic_bulk_modulus_GPa": 186}, "structure": {"cell": {"a": 4, "c": 3.849}, "sites": [["Ti", "2e", 0, 0.5, 0.5], ["Pd", "1a", 0, 0, 0], ["Pt", "1c", 0.5, 0.5, 0]], "relaxed_in": "r²SCAN", "starting_structure": "a calculated one from the Alexandria database"}, "ground_state": {"method": "r²SCAN", "program": "dft", "energy_above_hull_meV_per_atom": 24, "magnetic_order": "antiferromagnetic"}, "notes_on_the_results": {"notes": ["With 2% less and more volume (steps of 0.02 in ln V), and the shape and atoms relaxed, in the same magnetic order, the pressure changes by +3.90 and −3.55 GPa, which is a bulk modulus of 186 GPa. Each 1% of volume changes a by 0.37% and c by 0.27%.", "The integral of the spin density's size, which is 0.39 μB per atom, changes by −1.72% when squeezed and by +1.81% when stretched, so d ln m/d ln V is 0.88."]}, "run_times": {"this_property": ["r²SCAN relaxation in a fixed cell, 7 runs (8 atoms, 810 k-points, spin-polarised, 1 step): 12 to 27 s each on 16 vCPUs (AMD EPYC), summing to 2.1 min."]}}